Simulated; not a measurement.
{"formula": "AgInP2O7", "space_group": "P2_1/c", "property": "surface energy and band edges", "of": {"face": "(1 1 -1)", "termination": "2 O (out of 5 O), with O (out of PO2) at 0.35 Å, P at 0.80 Å, Ag at 1.04 Å, Ag at 1.35 Å, O at 1.68 Å, PO (out of PO2) at 1.82 Å, 3 O (out of 5 O) at 2.37 Å and O at 2.90 Å beneath it as cut"}, "method": {"name": "r²SCAN on a slab, with HSE06 for the band edges that are marked so", "program": "dft", "known_error": "In our tests on ten faces, ionisation energies were on average 0.4 eV off in HSE06 and 0.8 in r²SCAN, and up to 1.1 and 1.7 too low (MgO), and seven faces' affinities 0.3 and 0.4 eV off on average, and up to 0.9 and 1.2; the surface energy is untested."}, "notes": ["The band edges are the crystal's own, and leave out the face's states in the gap.", "The cut isn't flat, but goes round some atoms.", "The slab is bare and stoichiometric. A learned potential (PET-OMat) chose its cut and starting positions, from which r²SCAN relaxed it, with its middle held. A reconstruction may have been missed.", "The remaining notes are on the crystal's structure and ground state.", "r²SCAN puts Cu's and Ag's filled d levels too high, so such a compound's gap is typically 0.8 to 1.5 eV too narrow, and can close."], "caution": "Some of these results are doubtful; see the notes after them.", "values": {"surface_energy_J_per_m2": 0.76, "ionisation_energy_eV": 8.21, "electron_affinity_eV": 5.07, "ionisation_energy_hse06_eV": 9.2, "electron_affinity_hse06_eV": 4.71, "gap_at_face_eV": 1.88, "filled_surface_states_above_valence_top_eV": 1.25, "tensile_surface_stress_averaged_over_directions_N_per_m": 0.9, "outer_atoms_move_out_from_slab_middle_A": {"O": 0.07}}, "structure": {"cell": {"a": 7.504, "b": 8.302, "c": 9.859, "beta": 111.93}, "sites": [["Ag", "4e", 0.2021, 0.0293, 0.1895], ["In", "4e", 0.2453, 0.0041, 0.7461], ["P", "4e", 0.1769, 0.7114, 0.9484], ["P", "4e", 0.4216, 0.2476, 0.0376], ["O", "4e", 0.0439, 0.5889, 0.8465], ["O", "4e", 0.1347, 0.6145, 0.3939], ["O", "4e", 0.1941, 0.7032, 0.1065], ["O", "4e", 0.3251, 0.2156, 0.8751], ["O", "4e", 0.309, 0.1334, 0.5877], ["O", "4e", 0.3785, 0.6627, 0.9368], ["O", "4e", 0.471, 0.0936, 0.1305]], "relaxed_in": "r²SCAN", "starting_structure": "a measured one from the Crystallography Open Database", "slab": {"atoms": 132, "thickness_A": 16.0, "surface_cell": {"a": 9.91, "b": 11.19, "gamma": 75.0}}}, "ground_state": {"method": "r²SCAN", "program": "dft", "energy_above_hull_meV_per_atom": 0, "magnetic_order": "none"}, "notes_on_the_results": {"notes": ["Relaxing moves Ag atoms by up to 1.4 Å, so the values are of a face that has rearranged, and may no longer end as it was cut.", "The cut breaks 5.6 Ag–O (2.45 to 2.48 Å) and 5.6 In–O (2.09 to 2.15 Å) bonds per nm², besides 3.7 Ag–O (2.72 to 2.80 Å) contacts, for the two new faces together."]}, "run_times": {"this_property": ["The learned potential PET-OMat, first guess at the structure, which DFT may not use (44 atoms): 14 s on 4 vCPUs (AMD EPYC).", "The learned potential PET-OMat, screening and relaxations of candidate slabs, 4 runs: from 3.7 min (at most 128 atoms, 1 face) to 18 min (at most 200 atoms, 7 faces) on 16 vCPUs, summing to 35 min.", "r²SCAN relaxation in a fixed cell, 8 runs (cell with vacuum): from 43 s (88 atoms, 4 k-points, 8 steps) to 1.9 min (132 atoms, 6 k-points, 9 steps) on 16 vCPUs (AMD EPYC), summing to 10 min.", "r²SCAN single point, 15 runs: from 9 s (44 atoms, 3×3×3 k-mesh) to 64 s (88 atoms, 6 k-points, cell with vacuum) on 16 vCPUs (AMD EPYC), summing to 8.4 min.", "r²SCAN single point with band energies, 5 runs: from 10 s (44 atoms, 20 k-points, bands at 1 k-point) to 2.5 min (132 atoms, 9 k-points, bands at 20 k-points, cell with vacuum) on 16 vCPUs (AMD EPYC), summing to 8.9 min.", "r²SCAN single point with band energies (44 atoms, 12 k-points, bands at 1 k-point): 24 s on 4 vCPUs (AMD EPYC).", "HSE06 single point, 5 runs: from 23 s (44 atoms, 12 k-points) to 3.6 min (88 atoms, 4 k-points, cell with vacuum) on 16 vCPUs (AMD EPYC), summing to 11 min.", "Together these used 20 vCPU-hours.", "These runs were for 4 cuts of its faces together."]}}